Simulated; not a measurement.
{"formula": "ZnTiSb2O6", "space_group": "P1", "property": "relaxed structure and formation energy", "method": {"name": "r²SCAN", "program": "dft", "known_error": "On oxides and halides in our tests, it missed measured formation enthalpies by 0.07 eV per atom and volumes by 1% on average. Its competing phases and elements may have used one too. Put on one zero, their energies agreed within 0.13 meV per atom in nine of ten, but about one magnetic run in fifty ended in another state."}, "notes": ["A learned potential took the relaxation's first steps, and DFT finished it. No distortion of lower symmetry was looked for, except any that an order of spins or orbitals brings, so the crystal may be unstable against one.", "The values with spin–orbit coupling rest on a further run, with no atom moved. All the others leave it out.", "The hull is built from a list of measured and predicted phases of these elements, in the same method. Most of those were relaxed by a learned potential and then loosely by DFT, which in a few left the potential's cell as it was.", "In our tests the cohesive energies of 22 transition metals missed by 0.4 eV per atom on average, and a compound carries its elements' errors in proportion.", "A label such as Sb1 counts that element's sites, in the structure's order.", "Our list of phases has no other structure of this formula, so none was compared.", "The gap in r²SCAN is typically 20 to 30% too narrow, by our tests."], "structure": {"cell": {"a": 5.383, "b": 5.403, "c": 5.868, "alpha": 116.13, "beta": 113.65, "gamma": 91.84}, "sites": [["Zn", "1a", 0, 0, 0], ["Ti", "1a", 0.4858, 0.4484, 0.9703], ["Sb", "1a", 0.3461, 0.7213, 0.5621], ["Sb", "1a", 0.8652, 0.3061, 0.5548], ["O", "1a", 0.1335, 0.2289, 0.8601], ["O", "1a", 0.1585, 0.258, 0.4075], ["O", "1a", 0.178, 0.6877, 0.8367], ["O", "1a", 0.6268, 0.1341, 0.8705], ["O", "1a", 0.6402, 0.6235, 0.3508], ["O", "1a", 0.6665, 0.6425, 0.8399]], "relaxed_in": "r²SCAN", "before_relaxation": {"source": "a calculated one from the Alexandria database", "space_group": "P1", "cell": {"a": 5.444, "b": 5.485, "c": 5.993, "alpha": 116.53, "beta": 112.69, "gamma": 90.75}, "sites": [["Zn", "1a", 0, 0, 0], ["Ti", "1a", 0.4886, 0.432, 0.9737], ["Sb", "1a", 0.3485, 0.707, 0.5681], ["Sb", "1a", 0.8711, 0.3066, 0.5624], ["O", "1a", 0.1411, 0.2191, 0.8556], ["O", "1a", 0.1566, 0.2587, 0.4007], ["O", "1a", 0.1724, 0.6796, 0.8381], ["O", "1a", 0.6337, 0.1217, 0.8692], ["O", "1a", 0.6342, 0.5961, 0.3467], ["O", "1a", 0.6604, 0.6249, 0.8403]]}}, "values": {"formation_energy_eV_per_atom": -1.959, "energy_above_hull_meV_per_atom": 77, "cohesive_energy_eV_per_atom": 4.79, "band_gap_eV": 2.97, "gap_is_direct": false, "least_direct_gap_eV": 3.0, "density_g_per_cm3": 5.54, "volume_Å3_per_atom": 13.58, "magnetic_order": "none", "formation_energy_with_spin_orbit_eV_per_atom": -1.951, "band_gap_with_spin_orbit_eV": 2.95, "least_direct_gap_with_spin_orbit_eV": 2.98, "dimensions_of_bonding": 3, "is_polar": true, "nearest_neighbours_Å": {"Ti–O": 1.78, "Zn–O": 1.93, "Sb–O": 2.02}, "neighbours": {"Zn": "5 O at 1.93 to 2.16 Å [ZnO₅ square pyramid]", "Ti": "5 O (4 at 1.78 to 1.97 and 1 at 2.24 Å) [TiO₅ square pyramid; 1 more O at 2.70 Å]", "Sb1": "5 O at 2.05 to 2.32 Å", "Sb2": "5 O (3 at 2.02 to 2.09 and 2 at 2.48 to 2.57 Å) [1 more O at 3.05 Å]", "O1 and O4": "1 Ti at 1.83 to 1.90 Å, 1 Zn at 2.01 to 2.12 Å and 1 Sb at 2.02 to 2.14 Å", "O2": "1 Zn at 1.93 Å and 2 Sb at 2.06 and 2.28 Å", "O3": "1 Zn at 2.02 Å, 2 Sb at 2.09 and 2.21 Å and 1 Ti at 2.24 Å", "O5": "1 Ti at 1.78 Å and 2 Sb at 2.32 and 2.57 Å", "O6": "1 Ti at 1.97 Å, 2 Sb at 2.05 and 2.48 Å and 1 Zn at 2.16 Å"}, "shortest_distances_of_other_pairs_Å": {"Ti–Sb": 3.06, "Zn–Sb": 3.2, "Sb–Sb": 3.34, "Zn–Ti": 3.62}, "lowest_mixture_of_other_formulas": [{"formula": "Zn2Ti3O8", "space_group": "P4_332", "share_of_atoms": 0.433, "formation_energy_eV_per_atom": -2.822, "structure_is_from": "the Materials Project"}, {"formula": "Sb2O3", "space_group": "Fd-3m", "share_of_atoms": 0.333, "formation_energy_eV_per_atom": -1.406, "structure_is_from": "the Materials Project"}, {"formula": "ZnSb2O4", "space_group": "P4_2/mbc", "share_of_atoms": 0.233, "formation_energy_eV_per_atom": -1.48, "structure_is_from": "the Materials Project"}], "energy_above_that_mixture_meV_per_atom": 77}, "notes_on_the_results": {"notes": ["Through its 5 O, Zn shares edges with 2 Sb, and corners with 4 Ti and 4 Sb. Through its 5 O, Ti shares edges with 2 Sb, and corners with 4 Zn and 4 Sb. Through its 5 O, each Sb shares edges with 1 Zn, 1 Ti and 2 Sb, and corners with 2 Zn and 2 Ti.", "The formation energy is relative to hcp Zn, ω-Ti (lower in r²SCAN than its usual form), rhombohedral Sb and O₂ molecules.", "No moments survive from a start with parallel spins.", "The band gap is indirect, from a point near k = (−0.55, 0.42, 0.2) to the zone-boundary point k = (0, 0.5, 0). The least direct gap lies at the zone-boundary point k = (0, 0.5, 0). Here k is in the reciprocal axes of the conventional cell."]}, "run_times": {"relaxation_and_ground_state": ["The learned potential PET-MAD, first guess at the structure, which DFT may not use (10 atoms): 16 s on 4 vCPUs (AMD EPYC).", "r²SCAN single point, 2 runs (10 atoms): 10 s (48 k-points) and 21 s (72 k-points, spin-polarised) on 4 vCPUs (AMD EPYC).", "r²SCAN single point (10 atoms, 294 k-points): 14 s on 16 vCPUs (AMD EPYC).", "r²SCAN relaxation (10 atoms, 72 k-points, 8 steps): 11 s on 16 vCPUs (AMD EPYC).", "r²SCAN single point with band energies (10 atoms, 72 k-points, bands at 260 k-points): 16 s on 16 vCPUs (AMD EPYC).", "r²SCAN single point with band energies (10 atoms, 72 k-points, bands at 22 k-points): 14 s on 4 vCPUs (AMD EPYC).", "r²SCAN+SOC single point with band energies (10 atoms, 48 k-points, bands at 12 k-points): 12 s on 16 vCPUs (AMD EPYC).", "Together these used 18 vCPU-minutes."]}}